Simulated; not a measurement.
{"material": "amorphous As₃₀S₇₀", "family": "infrared chalcogenide glasses", "design": {"base": "S", "second": "As", "second_percent": 30, "third": null, "third_percent": 0, "fourth": null, "fourth_percent": 0}, "nominal_atomic_percent": {"As": 30.0, "S": 70.0}, "method": "One cell of this glass, which learned potentials quenched from the melt and DFT then relaxed. One cell's values scatter about the glass's. The melts were cooled under a load, which was chosen to bring six trial glasses near their measured densities. So fast a quench leaves more disorder than a real glass has, and the composition may really crystallise or unmix. VASP then calculated the cells in r²SCAN+rVV10 at one k-point, without spin. A cell counts as relaxed if no force is over 0.15 eV/Å. A learned potential proposes how the ions follow a strain or a field, and directions in which it slides are pinned. That can leave one cell's modulus a fifth too high. The moduli are Voigt's averages, an upper bound. Neighbours are counted within 0.4 Å of the sum of their covalent radii but not across four-membered rings, and their means are over the atoms. The mean bond length averages each kind of bond's median. The formation energy is from the elements' crystals and molecules, whose runs had their own cutoff and k-meshes, with no correction. The electrons' responses are plain r²SCAN's. The spectrum is of independent electrons on a finer mesh, with the empty bands raised by HSE06's shift. Tauc's line is fitted where α is 100,000 to 400,000 per cm. The index is at 1550 nm, from that spectrum alone. The index leaves out the defects' absorption, below the Tauc gap or under 0.25 eV in r²SCAN. A nearly gapless cell's index can be a fifth from the others'.", "check_against_measurements": {"summary": "Against measurements on chalcogenide films and glasses, this method's mean error, and its root-mean-square error in a change, were: density 3% low and 4% (32 cases, and 1 with no value); Young's modulus 14% low and 20% (32 cases); index 7% high and 11% (18 cases); dielectric constant κ 4% high and 24% (8 cases, and 2 with no value); Tauc gap 22% low and 29% (27 cases). Over amorphous materials of all sorts, they were 1% high and 2% for 50 bond lengths, and 1% high and 13% for 53 coordination numbers. Between like materials the Tauc gap did no better than predicting no change. There were too few cases to judge dielectric constant κ. No formation energy or thermal conductivity was compared.", "properties": {"density": {"bar": "met", "least_change_taken_as_resolved": "10%"}, "Young's modulus": {"bar": "missed, with an error in a change of 20%, against a bar of 13% and 44% for predicting no change", "least_change_taken_as_resolved": "22%"}, "refractive index": {"bar": "missed, with an error in a change of 11%, against a bar of 3.5% and 22% for predicting no change", "least_change_taken_as_resolved": "13%"}, "mean bond length": {"bar": "missed, with an error in a change of 2.7% among films, against a bar of 2% and 22% for predicting no change", "least_change_taken_as_resolved": "4%"}, "mean coordination number": {"bar": "missed, with an error in a change of 13% (15% among films), against a bar of 10% and 69% for predicting no change", "least_change_taken_as_resolved": "17%"}}, "failed": {"Tauc gap, between like materials": "an error in a change of 29%, against a bar of 9% and 24% for predicting no change"}}, "atoms_in_the_cell": {"As": 30, "S": 70}, "density_g_per_cm3": 2.906, "youngs_modulus_gpa": 16.694, "mean_coordination": 2.26, "mean_bond_length_angstrom": 2.234, "formation_energy_ev_per_atom": -0.017, "bulk_modulus_gpa": 13.675, "shear_modulus_gpa": 6.438, "failures": [], "structure_from_the_learned_potential": {"cubic_cell_side_angstrom": 13.634, "positions_angstrom": {"As": [[12.679, 6.042, 3.372], [2.725, 11.773, 11.392], [10.202, 4.266, 5.495], [7.274, 8.595, 13.604], [8.619, 1.401, 9.355], [3.545, 5.874, 8.832], [10.462, 13.166, 2.955], [6.384, 7.726, 7.826], [6.603, 11.695, 13.347], [9.956, 11.987, 9.993], [11.438, 8.131, 10.624], [7.151, 2.222, 2.389], [7.011, 12.342, 2.148], [1.895, 3.457, 7.978], [10.479, 0.89, 6.09], [2.689, 4.793, 4.048], [12.286, 3.523, 1.106], [7.129, 11.267, 7.938], [0.359, 0.568, 5.323], [4.94, 2.177, 5.198], [5.943, 1.639, 12.817], [4.167, 12.374, 6.369], [13.074, 9.959, 0.181], [12.192, 5.041, 10.294], [6.717, 5.014, 6.197], [3.26, 6.33, 1.133], [1.283, 8.418, 7.857], [3.433, 1.137, 10.601], [0.46, 0.68, 0.553], [2.511, 10.263, 1.006]], "S": [[0.542, 11.14, 1.763], [5.371, 8.269, 2.916], [13.591, 8.159, 3.159], [5.355, 9.831, 13.388], [12.07, 13.247, 13.593], [12.874, 9.325, 4.685], [12.142, 12.952, 5.6], [0.463, 10.13, 9.156], [8.882, 13.381, 1.313], [11.612, 13.527, 9.459], [9.443, 4.426, 3.246], [8.744, 6.355, 3.076], [1.08, 0.077, 7.544], [9.321, 5.19, 13.561], [5.333, 3.416, 7.066], [10.468, 10.817, 2.72], [2.777, 7.934, 9.451], [8.516, 10.445, 13.241], [3.702, 1.816, 12.793], [3.86, 11.368, 2.959], [13.614, 2.713, 13.127], [8.103, 3.125, 10.736], [1.489, 0.029, 10.972], [12.68, 11.763, 12.355], [2.144, 5.497, 7.074], [3.829, 10.653, 7.814], [8.462, 13.352, 10.917], [12.336, 4.923, 7.986], [4.623, 12.83, 10.604], [12.304, 10.374, 8.197], [1.215, 9.172, 12.764], [3.275, 12.127, 13.551], [13.2, 5.659, 1.231], [8.597, 3.161, 6.501], [9.012, 13.515, 4.655], [13.566, 1.41, 2.53], [10.813, 1.736, 9.851], [9.993, 7.111, 0.089], [10.864, 9.784, 4.43], [5.054, 6.845, 6.284], [11.344, 8.562, 8.37], [6.081, 2.92, 10.884], [7.488, 5.784, 8.175], [3.066, 0.465, 7.471], [5.789, 3.58, 3.658], [13.346, 6.924, 10.805], [8.086, 8.563, 6.529], [2.733, 9.513, 6.477], [13.274, 3.124, 7.878], [3.678, 5.321, 12.765], [10.213, 7.437, 2.172], [7.181, 9.058, 2.681], [4.537, 6.766, 11.643], [6.586, 3.37, 0.497], [11.417, 2.484, 4.782], [2.165, 4.376, 10.03], [10.819, 3.978, 12.935], [9.262, 12.041, 7.817], [5.44, 6.46, 1.88], [6.577, 6.218, 11.465], [10.258, 6.252, 10.223], [1.483, 12.333, 4.664], [2.753, 2.649, 4.755], [7.425, 8.03, 11.282], [2.725, 4.267, 1.835], [2.818, 13.062, 3.247], [5.649, 0.542, 2.071], [7.179, 10.285, 5.896], [0.466, 4.724, 4.555], [6.14, 13.18, 7.219]]}}, "structure_relaxed_by_dft": {"cubic_cell_side_angstrom": 13.692, "positions_angstrom": {"As": [[12.734, 6.062, 3.385], [2.756, 12.082, 11.342], [10.246, 4.231, 5.386], [7.38, 8.821, 13.648], [8.88, 1.51, 9.495], [3.427, 5.808, 8.895], [10.488, 13.176, 3.012], [6.356, 7.703, 7.899], [6.597, 11.851, 13.445], [10.061, 12.044, 10.045], [11.466, 8.189, 10.693], [7.184, 2.256, 2.495], [7.065, 12.474, 2.22], [1.788, 3.388, 8.023], [10.467, 0.905, 6.097], [2.64, 4.699, 4.038], [12.355, 3.598, 1.042], [7.305, 11.286, 7.998], [0.306, 0.53, 5.381], [4.988, 2.172, 5.26], [6.052, 1.709, 12.909], [4.319, 12.353, 6.495], [13.166, 10.034, 0.009], [12.33, 5.1, 10.257], [6.755, 4.973, 6.35], [3.118, 6.145, 1.185], [1.319, 8.503, 7.892], [3.602, 1.346, 10.582], [0.413, 0.69, 0.396], [2.473, 10.444, 0.858]], "S": [[0.482, 11.209, 1.655], [5.165, 8.333, 2.382], [13.611, 8.199, 3.172], [5.398, 9.948, 13.367], [12.116, 13.245, 13.423], [12.881, 9.356, 4.692], [12.162, 12.988, 5.7], [0.529, 10.188, 9.221], [8.91, 13.491, 1.359], [11.705, 13.647, 9.473], [9.452, 4.417, 3.185], [8.717, 6.336, 3.107], [1.194, 13.641, 7.507], [9.347, 5.239, 13.661], [5.365, 3.367, 7.156], [10.449, 10.822, 2.741], [2.789, 7.92, 9.49], [8.557, 10.645, 13.204], [3.812, 1.931, 12.81], [3.878, 11.515, 3.054], [13.665, 2.773, 13.111], [8.273, 3.192, 10.89], [1.602, 0.313, 10.89], [12.942, 11.825, 12.227], [2.116, 5.43, 7.085], [3.937, 10.658, 7.952], [8.505, 13.378, 10.903], [12.407, 4.955, 7.965], [4.703, 13.017, 10.611], [12.406, 10.489, 8.294], [1.434, 9.224, 12.867], [3.316, 12.333, 13.542], [13.224, 5.732, 1.208], [8.681, 3.119, 6.461], [9.033, 13.449, 4.712], [0.089, 1.285, 2.443], [10.998, 1.676, 10.278], [9.914, 7.205, 0.165], [10.866, 9.813, 4.459], [5.091, 6.816, 6.304], [11.386, 8.71, 8.454], [6.251, 2.969, 10.993], [7.413, 5.746, 8.38], [3.155, 0.44, 7.454], [5.813, 3.634, 3.763], [13.417, 7.033, 10.767], [8.137, 8.51, 6.677], [2.846, 9.563, 6.57], [13.231, 3.101, 7.834], [3.345, 5.417, 12.706], [10.167, 7.476, 2.243], [6.966, 8.979, 2.699], [4.415, 6.842, 11.813], [6.655, 3.418, 0.593], [11.422, 2.391, 4.676], [1.926, 4.371, 10.07], [10.894, 4.114, 12.985], [9.424, 12.025, 7.831], [5.397, 6.388, 1.725], [6.45, 6.139, 11.92], [10.348, 6.29, 10.266], [1.415, 12.323, 4.704], [2.773, 2.59, 4.832], [7.388, 7.825, 11.503], [2.741, 4.066, 1.833], [2.724, 13.076, 3.347], [5.655, 0.579, 2.18], [7.279, 10.228, 5.983], [0.415, 4.651, 4.511], [6.278, 13.202, 7.256]]}}, "run_times": ["melt and quench on a learned NEP in LAMMPS, and an anneal on PET-MAD-S 1.6, 6 runs (100 atoms): 1,363 to 1,432 s each on 4 vCPUs (AMD EPYC).", "r²SCAN+rVV10 relaxation in VASP, 6 runs (100 atoms): 926 to 1,397 s each on 16 vCPUs (AMD EPYC).", "r²SCAN response to a field in VASP, 4 runs (100 atoms): 1,311 to 2,222 s each on 16 vCPUs (AMD EPYC, Intel Xeon).", "r²SCAN+rVV10 force constants in VASP, 4 runs (100 atoms): 555 to 1,522 s each on 16 vCPUs (AMD EPYC, Intel Xeon).", "r²SCAN+rVV10 elastic constants in VASP, 5 runs (100 atoms): 840 to 1,565 s each on 16 vCPUs (AMD EPYC, Intel Xeon).", "HSE06 levels in VASP, 4 runs (100 atoms): 151 to 201 s each on 16 vCPUs (AMD EPYC, Intel Xeon).", "r²SCAN optical spectrum in VASP, 4 runs (100 atoms): 553 to 643 s each on 16 vCPUs (AMD EPYC).", "r²SCAN+rVV10 elastic constants in VASP, with no result: 829 s on 16 vCPUs (Intel Xeon)."]}